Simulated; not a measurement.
{"formula": "AgHgPO4", "space_group": "Fdd2", "property": "refractive index and optical absorption", "method": {"name": "r²SCAN by independent particles, moved to HSE06's gap, without excitons, local fields, phonons or spin–orbit coupling", "program": "dft", "known_error": "In our tests on 54 crystals with direct gaps over 1.2 eV, it missed the refractive index measured below the gap by 3% on average, while Abbe numbers were about a quarter too high, and absorption near the edge was often only half the measured."}, "notes": ["The onsets share the error of HSE06's gap. In our tests on 80 compounds of Cu or Ag, HSE06 missed the measured gap by 0.35 eV on average, and was usually too narrow.", "The remaining notes are on the crystal's structure and ground state.", "r²SCAN puts Cu's and Ag's filled d levels too high, so such a compound's gap is typically 0.8 to 1.5 eV too narrow, and can close."], "caution": "Some of these results are doubtful; see the notes after them.", "structure": {"cell": {"a": 5.869, "b": 11.789, "c": 11.086}, "sites": [["Ag", "8a", 0, 0, 0], ["Hg", "8a", 0, 0, 0.3898], ["P", "8a", 0, 0, 0.6979], ["O", "16b", 0.088, 0.1805, 0.0271], ["O", "16b", 0.1167, 0.3298, 0.86]], "relaxed_in": "r²SCAN", "starting_structure": "a calculated one, made by putting other elements into a structure from the Materials Project or the Crystallography Open Database and relaxing it with the learned potential PET-OMat"}, "values": {"refractive_index_at_long_wavelengths": 1.95, "electronic_permittivity": 3.79, "refractive_index_at_589_nm": 2.03, "refractive_index_at_589_nm_by_polarisation": {"along a": 2.05, "along b": 2.05, "along c": 1.98}, "birefringence_at_long_wavelengths": 0.079, "birefringence_at_589_nm": 0.07, "abbe_number": null, "onset_of_direct_absorption_at_1_per_μm_eV": 2.54, "onset_above_band_gap_eV": 0.67, "onset_of_direct_absorption_at_10_per_μm_eV": 4.39, "direct_absorption_at_589_nm_per_μm": 0, "efficiency_of_an_ideal_solar_cell_0.5_μm_thick_by_direct_absorption_percent": 9.3}, "ground_state": {"method": "r²SCAN", "program": "dft", "energy_above_hull_meV_per_atom": 9, "magnetic_order": "none"}, "notes_on_the_results": {"notes": ["Every transition is moved up by 1.11 eV, which makes the least direct gap 2.15 eV, as in HSE06. The band gap in HSE06 is 1.87 eV, and without phonons nothing is absorbed between the two.", "The transition across r²SCAN's least direct gap, at Γ, is forbidden or nearly so: its Kane energy 2|p|²/m is under 0.01 eV. The first transition at that point whose mean Kane energy is 1 eV or more lies 2.87 eV higher.", "Direct absorption that is under 1 per μm, but can still matter in a thick piece, begins at the least direct gap of 2.15 eV.", "Some polarisation reaches 1 per μm at 2.53 eV, and at 2.73 eV all of them do, a spread of 0.19 eV. By axis, it is first reached at 2.53 eV along a, 2.73 eV along b and 2.53 eV along c.", "Up to 9 eV, the mean ε₂, smoothed by 0.1 eV, has peaks of 0.68 at 3.2 eV, 2.6 at 5.7 eV and 2.5 at 7.9 eV.", "The mean index rises by 0.1170 from 656 to 486 nm, for an Abbe number of 8.8, which doesn't count, since the crystal absorbs at or near those wavelengths.", "Sunlight (AM1.5G) offers 17.6 mA/cm² above the band gap of 1.87 eV, of which a film 500 nm thick on a mirror, with no reflection at its front, absorbs 6.5 by direct transitions. With only the radiative loss of a perfect absorber with that gap, a film's efficiency would be 9.3%. That is as uncertain as the absorption near the edge.", "The shift exceeds the gap that it corrects, so the strength of the absorption near the edge is uncertain. If p, d or f levels of Hg form a band edge, spin–orbit coupling mixes them, which can brighten a weak or forbidden transition, though not one that parity forbids, and can shrink the spread between polarisations."]}, "run_times": {"this_property": ["HSE06 single point with band energies (14 atoms, 5×5×5 k-mesh, bands at 5 k-points): 96 s on 16 vCPUs (Intel Xeon).", "r²SCAN single point with independent-particle optics (14 atoms, 6×6×6 k-mesh, 110 bands, k·p interpolation between the k-points): 1.7 min on 4 vCPUs (Intel Xeon).", "r²SCAN single point with independent-particle optics (14 atoms, 6×6×6 k-mesh, 1 k-point for the optics, 19 empty bands): 51 s on 4 vCPUs (Intel Xeon).", "Together these used 36 vCPU-minutes."]}}